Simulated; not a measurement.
{"formula": "TlBS2", "space_group": "R-3m", "property": "Seebeck coefficient against doping and temperature", "of": {"carriers": "electrons"}, "method": {"name": "Boltzmann equation at a constant relaxation time, on r²SCAN's bands with spin–orbit coupling", "program": "The DFT code and BoltzTraP2 26.3.1", "known_error": "In our only tests with gaps over 1 eV in r²SCAN, on three oxides and TiCoSb, whose gaps reach 2.2 eV, it fell short of all 14 measured coefficients, typically by a third."}, "notes": ["BoltzTraP2 interpolated the bands from 115 k-points that symmetry leaves distinct, and misses further points near the edges by about 2 meV.", "Each mass is that of one parabolic band with as many electrons and the same conductivity or Seebeck coefficient.", "The values without an axis are for grains of all orientations side by side.", "While one sign of carrier conducts, the coefficient depends on how the relaxation time changes with energy, and not on its length. The second set of values has scattering in proportion to the density of states, which in doped crystals missed measurements by more, nearly always falling short, and sometimes had the wrong sign.", "The highest power factor is sought among the dopings of 10¹⁷ to 10²¹ per cm³ that give the coefficient the carriers' own sign, and leave the Fermi level within 0.5 eV of the gap.", "Doping only moves the Fermi level in the static crystal's bands, which is crude at 10²¹ per cm³. Phonon drag and polarons are left out, and whether the crystal can be so doped or so heated isn't calculated.", "The remaining notes are on the crystal's structure and ground state.", "The gap in r²SCAN is typically 20 to 30% too narrow, by our tests."], "values": {"net_doping_per_cm3": [1e+18, 1e+19, 1e+20, 1e+21], "seebeck_coefficient_microvolt_per_K": {"300 K": [-594, -396, -200, -25], "600 K": [-649, -450, -251, -50], "900 K": [-678, -479, -280, -81]}, "seebeck_coefficient_with_scattering_by_density_of_states_microvolt_per_K": {"300 K": [-570, -372, -175, 12], "600 K": [-621, -422, -223, -26], "900 K": [-657, -459, -261, -74]}, "seebeck_coefficient_by_axis_microvolt_per_K": {"a": {"300 K": [-616, -418, -218, -28], "600 K": [-661, -462, -262, -53], "900 K": [-683, -485, -285, -78]}, "c": {"300 K": [-564, -366, -170, -14], "600 K": [-625, -426, -229, -42], "900 K": [-666, -467, -270, -87]}}, "conductivity_over_relaxation_time_1e18_per_ohm_m_s": {"300 K": [0.021, 0.21, 2.1, 16], "600 K": [0.019, 0.19, 1.8, 12], "900 K": [0.014, 0.14, 1.4, 9.6]}, "conductivity_over_relaxation_time_by_axis_1e18_per_ohm_m_s": {"a": {"300 K": [0.018, 0.18, 2.0, 18], "600 K": [0.019, 0.19, 1.9, 14], "900 K": [0.015, 0.15, 1.5, 10]}, "c": {"300 K": [0.026, 0.26, 2.4, 12], "600 K": [0.019, 0.19, 1.8, 9.6], "900 K": [0.013, 0.13, 1.3, 7.9]}}, "fermi_level_above_the_conduction_band_bottom_eV": {"300 K": [-0.12, -0.06, 0.01, 0.16], "600 K": [-0.29, -0.17, -0.04, 0.14], "900 K": [-0.48, -0.3, -0.11, 0.11]}, "conductivity_mass_in_electron_masses": {"300 K": [1.4, 1.4, 1.3, 1.7], "600 K": [1.5, 1.5, 1.5, 2.3], "900 K": [2.0, 2.0, 2.0, 2.9]}, "seebeck_mass_in_electron_masses": {"300 K": [2.2, 2.2, 2.1, 0.82], "600 K": [1.7, 1.7, 1.6, 0.85], "900 K": [1.4, 1.4, 1.3, 0.93]}, "highest_power_factor_over_relaxation_time_1e10_W_per_m_K2_s": {"300 K": 8.9, "600 K": 13, "900 K": 13}, "doping_at_that_power_factor_per_cm3": {"300 K": 2e+20, "600 K": 2e+20, "900 K": 3e+20}, "seebeck_coefficient_at_that_power_factor_microvolt_per_K": {"300 K": -159, "600 K": -185, "900 K": -194}, "gap_of_these_bands_eV": 1.98}, "structure": {"cell": {"a": 10.01, "c": 17.75}, "sites": [["Tl", "18h", 0.1338, 0.8662, 0.0919], ["B", "18h", 0.1022, 0.8978, 0.2959], ["S", "18h", 0.1062, 0.8938, 0.7375], ["S", "18h", 0.1256, 0.8744, 0.4056]], "relaxed_in": "r²SCAN", "starting_structure": "a measured one from the Crystallography Open Database"}, "ground_state": {"method": "r²SCAN", "program": "dft", "energy_above_hull_meV_per_atom": 0, "magnetic_order": "none"}, "notes_on_the_results": {"notes": ["The bands have a gap of 1.98 eV, against a gap of 2.09 eV without spin–orbit coupling.", "Within 0.3 eV of their bottom, the conduction bands have minima at a point near k = (0.08, 0.08, 0) (one valley) and at Γ (one valley, shared by 2 bands, 0.27 eV higher). Here k is in the reciprocal axes of the conventional cell. Valleys with a barrier of under 15 meV between them count as one."]}, "run_times": {"this_property": ["r²SCAN+SOC single point with band energies, 3 runs (24 atoms, 3×3×3 k-mesh): from 11 s (bands at 14 k-points) to 65 s (bands at 41 k-points) on 16 vCPUs, summing to 2.1 min.", "BoltzTraP2, band interpolation and Boltzmann transport (24 atoms, 17 bands, 115 irreducible k-points): 3 s on 4 vCPUs (AMD EPYC).", "BoltzTraP2, band interpolation and search for valleys (24 atoms, 17 bands, 115 irreducible k-points): 2 s on 4 vCPUs (AMD EPYC).", "Together these used 34 vCPU-minutes."]}}